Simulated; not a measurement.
{"formula": "Nb2Mn3Ru", "space_group": "C2", "property": "electric field gradients and quadrupole couplings", "method": {"name": "r²SCAN", "program": "dft", "known_error": "In our tests on 74 crystals, none a known magnet or with a U, 83 quadrupole couplings lay typically 10% from the measured ones, but small ones can be far off, and in four salts with nearly degenerate d orbitals Fe's Mössbauer splittings were mostly 1.6 to 3 times too large."}, "notes": ["The gradients are for atoms at rest. Vzz is the tensor's principal value of largest size. A coupling is the size of eQVzz/h, for the isotope's tabulated quadrupole moment Q (Stone, IAEA, INDC(NDS)-0833, 2021). A site's number counts its element's sites in the structure's order.", "The gradients are those of the magnetic state, whose order, uneven filling of the orbitals or slight distortion can give a site a gradient or an asymmetry that the structure's symmetry forbids. Where it makes a site's atoms differ, the largest is given. An NQR line leaves out the hyperfine field of that order, which would split it.", "The remaining notes are on the crystal's structure and ground state.", "A non-collinear magnetic order, of which none was calculated, may be lower.", "r²SCAN can give a metal moments that are too large, or that the real one lacks, and can choose the wrong order.", "r²SCAN's large moments on Mn made several metals' volumes over 5% too large in our tests."], "caution": "Some of these results are doubtful; see the notes after them.", "values": {"sites": {"Nb": {"Vzz_1e21_V_per_m2": -2.0, "asymmetry": 0.39, "Vzz_axis": "towards a neighbouring Ru", "isotope": "93Nb", "quadrupole_coupling_size_MHz": 15.5, "highest_NQR_line_MHz": 2.55}, "Mn1": {"Vzz_1e21_V_per_m2": -1.5, "asymmetry": 0.36, "isotope": "55Mn", "quadrupole_coupling_size_MHz": 12.0, "highest_NQR_line_MHz": 3.51}, "Mn2": {"Vzz_1e21_V_per_m2": -2.7, "asymmetry": 0.47, "isotope": "55Mn", "quadrupole_coupling_size_MHz": 21.5, "highest_NQR_line_MHz": 6.21}, "Ru": {"Vzz_1e21_V_per_m2": -1.14, "asymmetry": 0.16, "isotope": "101Ru", "quadrupole_coupling_size_MHz": 12.7, "highest_NQR_line_MHz": 3.78}}}, "structure": {"cell": {"a": 8.688, "b": 4.955, "c": 5.026, "beta": 124.52}, "sites": [["Nb", "4c", 0.1229, 0, 0.3721], ["Mn", "2a", 0, 0.5059, 0], ["Mn", "4c", 0.2458, 0.2691, 0.0036], ["Ru", "2b", 0, 0.5183, 0.5]], "relaxed_in": "r²SCAN", "starting_structure": "a calculated one from the Alexandria database"}, "ground_state": {"method": "r²SCAN", "program": "dft", "energy_above_hull_meV_per_atom": 31, "magnetic_order": "antiferromagnetic"}, "notes_on_the_results": {"notes": ["By Löwdin's projections, Nb's d orbitals hold 4.38 electrons, and dxy + dx²−y² − (dxz + dyz)/2 − dz² is +0.01, with z along the axis of Vzz. These counts move charge from anions to cations, so they compare only between sites with like neighbours, and to about 0.03 electron. A positive imbalance makes Vzz more positive, but uneven p orbitals, which aren't counted, often outweigh it.", "At Mn1, Mn2 and Ru, a coarser mesh of k-points may change the gradient by up to a quarter, or by 0.04 × 10²¹ V/m² where it is small.", "The remaining notes are on the crystal's structure and ground state.", "The crystal's relaxation began in space group C2/m with 6 atoms in the primitive cell, and didn't keep that symmetry.", "The crystal lies 31 meV per atom above another structure of this formula, one from OQMD in space group P6_3/mmc.", "The starting and relaxed structures are both distorted forms of one more symmetric crystal, but about different axes of it. The given structure, and any values by direction, are those of one domain of that distortion. A mixture of domains, or warmth, could average the distortion out."]}, "run_times": {"this_property": ["r²SCAN single point with electric field gradients, 2 runs (12 atoms, spin-polarised): 1.9 min (500 k-points) and 2.5 min (1,183 k-points) on 16 vCPUs (Intel Xeon).", "r²SCAN single point (12 atoms, 500 k-points, spin-polarised): 48 s on 16 vCPUs (AMD EPYC).", "Together these used 83 vCPU-minutes."]}}